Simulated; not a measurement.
{"formula": "LaAgIn5", "space_group": "P4/mmm", "property": "surface energy and work function", "of": {"face": "(0 0 1)", "termination": "half a plane of Ag, with 2 In at 1.55 Å beneath it as cut"}, "method": {"name": "r²SCAN on a slab", "program": "dft", "known_error": "In our r²SCAN tests, work functions were 0.2 eV too low on average and up to 0.7 (37 faces of 16 crystals), and five elements' mean surface energies within 21% of measurement; compounds' are untested."}, "notes": ["The surface stress is rough: in our test on one face of a metal, it went from 0.8 to 1.9 N/m with the mesh and the thickness.", "The cut leaves half of one plane on each side, and a face that ends in a whole plane can have very different values.", "The cut breaks 16.9 Ag–In (2.88 Å) and 8.5 In–In (3.09 Å) bonds per nm², for the two new faces together.", "The slab is bare and stoichiometric. A learned potential (PET-OMat) chose its cut and starting positions, from which r²SCAN relaxed it. A reconstruction may have been missed, and no other thickness was tried."], "values": {"surface_energy_J_per_m2": 0.74, "work_function_eV": 4.0, "tensile_surface_stress_averaged_over_directions_N_per_m": 1.0, "outer_atoms_move_out_from_slab_middle_A": {"Ag": -0.58}}, "structure": {"cell": {"a": 4.863, "c": 7.653}, "sites": [["La", "1a", 0, 0, 0], ["Ag", "1b", 0, 0, 0.5], ["In", "1c", 0.5, 0.5, 0], ["In", "4i", 0, 0.5, 0.2979]], "relaxed_in": "r²SCAN", "starting_structure": "a calculated one from the Alexandria database", "slab": {"atoms": 28, "thickness_A": 15.3, "surface_cell": {"a": 6.88, "b": 6.88, "gamma": 90.0}}}, "ground_state": {"method": "r²SCAN", "program": "dft", "energy_above_hull_meV_per_atom": 11, "magnetic_order": "none"}, "notes_on_the_results": {"notes": ["Another cut of this face gives 0.76 J/m², as the mean of its two sides."]}, "run_times": {"this_property": ["The learned potential PET-OMat, first guess at the structure, which DFT may not use (7 atoms): 8 s on 4 vCPUs (AMD EPYC).", "The learned potential PET-OMat, screening and relaxations of candidate slabs, 3 runs (at most 112 atoms): from 31 s (1 face) to 3.1 min (13 faces) on 16 vCPUs (Intel Xeon), summing to 4.3 min.", "r²SCAN relaxation in a fixed cell, 5 runs (cell with vacuum): from 34 s (28 atoms, 36 k-points, 5 steps) to 87 s (42 atoms, 24 k-points, 5 steps) on 16 vCPUs, summing to 4.4 min.", "r²SCAN single point, 6 runs: from 10 s (14 atoms, 576 k-points) to 1.9 min (42 atoms, 48 k-points, cell with vacuum) on 16 vCPUs (AMD EPYC), summing to 4.5 min.", "r²SCAN single point, 4 runs: from 22 s (7 atoms, 1,296 k-points) to 74 s (7 atoms, 1,248 k-points) on 4 vCPUs (AMD EPYC), summing to 3.0 min.", "Together these used 3.7 vCPU-hours.", "These runs were for 5 cuts of its faces together."]}}